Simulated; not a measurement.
{"formula": "Pd3Ga2Al8", "space_group": "Cmmm", "property": "optical response and colour of a metal", "method": {"name": "r²SCAN", "program": "dft", "known_error": "In our tests on 21 metals, its reflectance near 633 nm missed the measured one by 4 percentage points in the median, but by 19 to 28 in copper, TiN and AuAl₂, and in an earlier test by 38 in VN."}, "notes": ["The spectrum is that of independent particles, without local fields or spin–orbit coupling. The free electrons' damping isn't calculated, but taken as 0.1 eV. The transitions between bands are smeared by 0.1 eV, and their lifetimes, which would smooth peaks and dips, are left out.", "A reflectance is a flat surface's at normal incidence, and the colour is that of its mirror reflection in daylight. They and ε are means over polarisations. The film is free-standing and has that mean ε, and the sunlight is AM1.5G. The sphere is far smaller than the wavelength, and a value for a range is a mean over photon energy. The dip is the lowest clear local minimum from 390 to 750 nm, and its place is only rough.", "The lowest plasmon is taken as the first energy at which ε₁ rises through zero with an ε₂ under 2, or under 5 if that zero is sharp. The strongest peak of energy loss can lie far higher. Over 8 eV ε₁ often grazes zero, so the plasmon can be many eV wide, and another zero could have counted. Its energy hasn't been tested against measurement."], "structure": {"cell": {"a": 8.425, "b": 12.241, "c": 4.223}, "sites": [["Pd", "2a", 0, 0, 0], ["Pd", "4h", 0.2489, 0, 0.5], ["Ga", "4i", 0, 0.2548, 0], ["Al", "4j", 0, 0.1288, 0.5], ["Al", "4j", 0, 0.3832, 0.5], ["Al", "8p", 0.2443, 0.3777, 0]], "relaxed_in": "r²SCAN", "starting_structure": "a calculated one from the Alexandria database"}, "values": {"unscreened_plasma_energy_of_free_electrons_eV": 4.14, "least_unscreened_plasma_energy_over_polarisations_eV": 3.71, "polarisation_of_plasmon_and_onset": "along c", "lowest_plasmon_eV": 15.6, "interband_onset_eV": null, "reflectance_percent": {"450 nm": 65, "550 nm": 64, "633 nm": 60, "650 nm": 58}, "permittivity_at_633_nm": {"ε1": 7.3, "ε2": 35}, "dip_in_reflectance": {"wavelength_nm": 720, "reflectance_percent": 55}, "interband_ε2": {"0.5 eV": 68, "0.75 eV": 52, "1 eV": 41, "1.25 eV": 35, "1.5 eV": 28, "2 eV": 36, "3 eV": 18, "5 eV": 5.8}, "colour_CIELAB": {"L*": 84, "a*": -2, "b*": -1, "C*": 2}, "sunlight_absorbed_by_an_opaque_piece_percent": 37, "daylight_through_a_10_nm_film_percent": 12, "width_of_hyperbolic_range_eV": 0.0, "absorption_of_a_small_sphere_in_water_um2_per_um3": {"400 to 700 nm": 9.8, "700 to 1350 nm": 4.4}, "mean_interband_ε2_from_800_to_2500_nm": 43}, "ground_state": {"method": "r²SCAN", "program": "dft", "energy_above_hull_meV_per_atom": 88, "magnetic_order": "none"}, "notes_on_the_results": {"notes": ["The free electrons' plasma energy is 4.14 eV (4.1 along a, 3.7 along b and 4.6 along c). The plasmon is given for light polarised along c, where the crystal conducts best. That polarisation's ε₁ first rises through zero at 1.42 eV, but with an ε₂ of 27 that is too damped to count as a plasmon. The lowest zero that is sharp, or has little loss, is the plasmon at 15.60 eV.", "Up to 8 eV, the mean ε₂ of the transitions between bands has a local peak of 36 at 2.1 eV. For light polarised along c, the ε₂ of the transitions between bands is already over 1 at 0.3 eV, the lowest energy that is looked at, so no onset is given. A clear window, in which it stays under 1 just above the plasmon, is looked for only where the plasmon lies under 5 eV.", "At 633 nm, by axis, ε is 7.3 + 38i along a, 15 + 31i along b and −0.41 + 35i along c. Depending on the polarisation, it reflects 61% along a, 56% along b and 62% along c, a contrast of 6 points.", "The absorption of a small sphere of it in water has no strong, clear peak between 0.5 and 5 eV, but rises to 84 μm² per μm³ by 5 eV. The sphere's plasmon needs ε₁ near −3.5 and a small ε₂.", "From 0.50 eV to 1.31 eV, ε₁ is negative for one polarisation and positive for another, and that is the widest of several such stretches. But to count as hyperbolic it has to be larger in size than ε₂ in both, and no such range is 0.05 eV wide. Within that stretch it comes nearest at 0.72 eV, where ε is −7.6 + 60i along a, 11 + 60i along b and −26 + 51i along c."]}, "run_times": {"this_property": ["r²SCAN single point with independent-particle optics (13 atoms, 250 k-points, 134 bands, k·p interpolation between the k-points): 2.1 min on 4 vCPUs (AMD EPYC)."]}}